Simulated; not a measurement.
{"formula": "Zr2RuGa3", "space_group": "P6_3/mmc", "property": "relaxed structure and formation energy", "method": {"name": "r²SCAN", "program": "dft", "known_error": "On alloys and other crystals with few anions or none in our tests, it missed measured formation enthalpies by 0.05 eV per atom and volumes by 1.5% on average. Its competing phases and elements may have used any of our builds. Put on one zero, their energies agreed within 0.13 meV per atom in nine of ten, but about one magnetic run in fifty ended in another state."}, "notes": ["A learned potential took the relaxation's first steps, and DFT finished it. No distortion of lower symmetry was looked for, except any that an order of spins or orbitals brings, so the crystal may be unstable against one.", "The hull is built from a list of measured and predicted phases of these elements, in the same method. Most of those were relaxed by a learned potential and then loosely by DFT, which in a few left the potential's cell as it was.", "In our tests the cohesive energies of 22 transition metals missed by 0.4 eV per atom on average, and a compound carries its elements' errors in proportion.", "The states at the Fermi level are averaged over about 0.1 eV.", "The formation energy is relative to ω-Zr (lower in r²SCAN than its usual form), hcp Ru and α-Ga.", "Our list of phases has no other structure of this formula, so none was compared."], "caution": "Some of these results are doubtful; see the notes after them.", "structure": {"cell": {"a": 5.243, "c": 8.412}, "sites": [["Zr", "4f", "1/3", "2/3", 0.0573], ["Ru", "2a", 0, 0, 0], ["Ga", "6h", 0.832, 0.664, 0.25]], "relaxed_in": "r²SCAN", "before_relaxation": {"source": "a calculated one from the Alexandria database", "space_group": "P6_3/mmc", "cell": {"a": 5.285, "c": 8.444}, "sites": [["Zr", "4f", "1/3", "2/3", 0.056], ["Ru", "2a", 0, 0, 0], ["Ga", "6h", 0.8318, 0.6636, 0.25]]}}, "values": {"formation_energy_eV_per_atom": -0.649, "energy_above_hull_meV_per_atom": 26, "cohesive_energy_eV_per_atom": 5.02, "band_gap_eV": 0.0, "states_at_fermi_level_per_eV_per_atom": 0.53, "unenhanced_sommerfeld_coefficient_mJ_per_K2_per_mol_of_atoms": 1.25, "density_g_per_cm3": 8.17, "volume_Å3_per_atom": 16.69, "magnetic_order": "ferromagnetic", "kind_of_order_is_decided_in_this_method": true, "net_moment_μB_per_formula_unit": 0.75, "dimensions_of_bonding": 3, "is_polar": false, "nearest_neighbours_Å": {"Ru–Ga": 2.6, "Zr–Ga": 2.99}, "neighbours": {"Zr": "9 Ga (3 at 2.99 and 6 at 3.08 Å), 3 Ru at 3.06 Å and 4 Zr (3 at 3.18 and 1 at 3.24 Å)", "Ru": "6 Ga at 2.60 Å and 6 Zr at 3.06 Å [icosahedron]", "Ga": "2 Ru at 2.60 Å, 4 Ga (2 at 2.60 and 2 at 2.64 Å) and 6 Zr (2 at 2.99 and 4 at 3.08 Å) [icosahedron]"}, "lowest_mixture_of_other_formulas": [{"formula": "ZrGa2", "space_group": "Imma", "share_of_atoms": 0.5, "formation_energy_eV_per_atom": -0.642, "structure_is_from": "our own calculations"}, {"formula": "ZrRuGa", "space_group": "P-62m", "share_of_atoms": 0.5, "formation_energy_eV_per_atom": -0.709, "structure_is_by_analogy": true}], "energy_above_that_mixture_meV_per_atom": 26}, "notes_on_the_results": {"notes": ["The ZrGa₂ in the mixture lies 26 meV per atom below a measured form, which is in space group Cmmm (COD 1522709).", "The relaxed crystal is itself among the listed phases, one from Alexandria.", "DFT often gives a metal weak moments that the real one lacks, so this one's may not be real."]}, "run_times": {"relaxation_and_ground_state": ["The learned potential PET-MAD, first guess at the structure, which DFT may not use (12 atoms): 17 s on 4 vCPUs (AMD EPYC).", "r²SCAN single point, 8 runs (12 atoms): from 9 s (245 k-points, light settings) to 41 s (245 k-points, spin-polarised, light settings) on 4 vCPUs (AMD EPYC), summing to 3.3 min.", "r²SCAN single point, 3 runs (spin-polarised): from 17 s (12 atoms, 600 k-points) to 66 s (24 atoms, 120 k-points, light settings) on 16 vCPUs (AMD EPYC), summing to 2.2 min.", "r²SCAN relaxation, 2 runs (12 atoms, 245 k-points, 5 steps): 9 s and 19 s (spin-polarised) on 16 vCPUs (AMD EPYC).", "r²SCAN single point with band energies (12 atoms, 600 k-points, bands at 125 k-points, spin-polarised): 25 s on 16 vCPUs (AMD EPYC).", "Together these used 63 vCPU-minutes."]}}